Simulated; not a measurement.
{"formula": "Rh2S3", "space_group": "Pbcn", "property": "relaxed structure and ground state", "method": {"name": "r²SCAN", "program": "ABINIT 10.8.3", "in_general": "The crystal is relaxed with density functional theory in ABINIT, a plane-wave PAW code, using r²SCAN, a meta-GGA functional, with spin. DFT starts from a learned potential's guess (PET-MAD or PET-OMat) where that lies near the starting structure, and from the starting structure too where the guess goes far. A few collinear magnetic orders are tried wherever a moment survives, and the relaxation keeps the starting symmetry unless such an order lowers it. All this is at 0 K, for perfectly ordered crystals, without zero-point energy, spin–orbit coupling, a Hubbard U or long-range dispersion forces. ABINIT's PAW files are the JTH set, which was made with PBE."}, "structure": {"cell": {"a": 8.523, "b": 6.012, "c": 6.171}, "sites": [["Rh", "8d", 0.1064, 0.2487, 0.0327], ["S", "4c", 0, 0.548, 0.25], ["S", "8d", 0.1514, 0.1092, 0.3934]], "relaxed_in": "r²SCAN", "starting_structure": "a measured one from the Crystallography Open Database", "before_relaxation": {"space_group": "Pbcn", "cell": {"a": 8.462, "b": 5.985, "c": 6.138}, "sites": [["Rh", "8d", 0.1065, 0.2483, 0.0338], ["S", "4c", 0, 0.5475, 0.25], ["S", "8d", 0.1518, 0.1094, 0.393]]}}, "values": {"volume_Å3_per_atom": 15.81, "density_g_per_cm3": 6.34, "formation_energy_eV_per_atom": -0.623, "band_gap_eV": 0.44, "least_direct_gap_eV": 0.44, "magnetic_order": "none"}, "measured": ["Measured at an unlisted temperature: a = 8.462 Å, b = 5.985 Å and c = 6.138 Å (Parthé et al., Acta Crystallographica, 1967; COD 9007492). The relaxed volume is 1.7% larger. In the measured cell, the relaxed fractional coordinates put every atom within 0.01 Å of its measured place."], "notes_on_the_results": {"notes": ["Relaxed Rh₂S₃: space group Pbcn, 20 atoms in the primitive cell, 15.81 Å³ per atom, 6.34 g/cm³", "Neighbours: Rh has 6 S at 2.31 to 2.42 Å [RhS₆ octahedron, angles 79 to 109°]. S1 has 4 Rh (2 at 2.31 and 2 at 2.42 Å). S2 has 4 Rh at 2.35 to 2.41 Å. The shortest Rh–Rh distance is 3.24 Å.", "Formation energy: −0.623 eV per atom, from fcc Rh (space group Fm-3m) and orthorhombic S₈ (space group Fddd).", "Magnetism: no moments survive from a start with parallel spins.", "Band gap (r²SCAN): 0.44 eV, direct, at Γ."]}, "run_times": {"this_calculation": ["ABINIT, r²SCAN single point, 3 runs (20 atoms): from 5.9 min (64 k-points) to 8.1 min (3×3×3 k-mesh, spin-polarised, light settings) on 16 vCPUs, summing to 20 min.", "The learned potential PET-OMat, finite-difference Hessian to precondition DFT's relaxation (20 atoms): 10 s on 4 vCPUs (Intel Xeon).", "ABINIT, r²SCAN relaxation (20 atoms, 36 k-points, 4 steps): 18 min on 16 vCPUs (Intel Xeon).", "ABINIT, r²SCAN single point with band energies (20 atoms, 72 k-points, bands at 106 k-points): 14 min on 16 vCPUs (Intel Xeon).", "Together these used 14 vCPU-hours."]}}